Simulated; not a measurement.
{"material": "P6₃/mmc Mg(0001) on Imm2 Cu₂GeTe₃(101)", "family": "joints between two conductors", "design": {"substrate": "Cu2GeTe3", "film": "Mg", "fit": 1}, "method": "One abrupt interface between two stoichiometric slabs in vacuum, at 0 K, with the film strained to the substrate. Each crystal was relaxed beforehand in r²SCAN+rVV10 in VASP. The learned potential PET-MAD ranked its faces and endings, and with D3 chose the arrangement, and but for a ferromagnet set the film's thinning and inner displacements and each slab's far face, which DFT holds as they are. r²SCAN+rVV10 in our DFT code (PAW, 480 eV, dipole correction) relaxed up to 6 Å on each side of the interface, and the same atoms of each slab alone, for up to three pairs of endings. The values are those of the pair with the highest work of separation less what its two cuts cost in the potential.", "check_against_measurements": {"summary": "The works were compared with published values for 30 pairs. The 6 pairs of solid elements, whose values rest on estimated surface energies, were 0.27 J/m² off (root mean square), but the 24 of a metal on a carbide, nitride or boride, mostly measured as liquid drops and then raised by 28% (the median by which the solid metals' calculated surface energies exceed their liquids' measured surface tensions), were 1.3 J/m² too high on average, and their differences hardly beat predicting none (1.15 against 1.26 J/m²). The work functions of 41 faces, nearly all of elements, were 0.31 eV off, and 0.11 eV too low on average. Works between other compounds, and the distance, are unchecked. About a fifth of the library was added after this comparison: most of its magnets, ordered alloys and semimetals, every crystal of over 24 atoms, and those with Pr, Nd or a noble gas.", "properties": {"work of separation": {"bar": "missed, with an error in a change of 1.18 J/m², against a bar of 0.45 and 1.44 for predicting no change", "least_change_taken_as_resolved": "1.45 J/m²"}, "contact potential": {"bar": "missed, with an error in a change of 0.41 eV, against a bar of 0.30 and 0.82 for predicting no change", "least_change_taken_as_resolved": "0.45 eV"}}}, "warnings": ["Nothing tests whether the two crystals would react, or whether this interface could be grown. Other faces, endings or oxygen contents can give very different values."], "caution": "Some of these results are doubtful; see the notes after them.", "substrate": {"formula": "Cu2GeTe3", "space_group": "Imm2", "lattice_lengths_A": [4.28, 12.592, 5.886], "face": "(101)", "cells_in_the_ending": 1, "outer_planes_before_relaxing": "Cu₂Ge, Te₃ at 0.9 Å", "bare_work_function_eV": 4.62}, "film": {"formula": "Mg", "space_group": "P6_3/mmc", "lattice_lengths_A": [3.142, 3.142, 5.236], "face": "(0001)", "cells_in_the_ending": 1, "outer_planes_before_relaxing": "Mg, Mg at 2.6 Å", "bare_work_function_eV": 3.89}, "fit": "16 cells of Mg(0001) on 3 of Cu₂GeTe₃(101), with [1-210] along [010], in 137.5 Å² and 152 atoms; the film is strained by +0.3% and +0.2% in the plane and +0.0% along its normal", "values": {"work_of_separation_J_per_m2": 1.03, "shortest_distance_across_A": 2.56, "contact_potential_eV": -0.73}, "standard_errors": {}, "definitions": {"work_of_separation_J_per_m2": "The energy to part the interface into two relaxed slabs, with the film still strained.", "shortest_distance_across_A": "The shortest distance between an atom of the substrate and one of the film.", "contact_potential_eV": "The film's work function less the substrate's, on the bare faces that join."}, "search": ["the learned potential PET-MAD, with D3's dispersion, relaxed 32 placings, and has a work of separation of 1.14 J/m² for this one", "Cu₂GeTe₃ ends, before relaxing and in one cell of its face, in Cu₂Ge, Te₃ at 0.9 Å", "Mg ends, before relaxing and in one cell of its face, in Mg, Mg at 2.6 Å"], "other_endings": [], "bonding": "shortest distance across 2.56 Å (Mg–Cu, the film's atom first); contacts within 1.17 times their covalent radii and 0.7 Å of both atoms' shortest: Mg–Cu 13.1 per nm² at 2.56–3.09 Å, Mg–Ge 3.6 per nm² at 2.65–3.01 Å, Mg–Te 5.1 per nm² at 2.93–3.24 Å", "structure": {"cell_A": [[10.902, 6.301, 0.0], [-10.914, 6.301, 0.0], [0.0, 0.0, 38.4]], "symbols": "Te Te Te Ge Cu Cu Te Te Te Ge Cu Cu Te Te Te Ge Cu Cu Te Te Te Ge Cu Cu Te Te Te Ge Cu Cu Te Te Te Ge Cu Cu Te Te Te Ge Cu Cu Te Te Te Ge Cu Cu Te Te Te Ge Cu Cu Te Te Te Ge Cu Cu Te Te Te Ge Cu Cu Te Te Te Ge Cu Cu Mg Mg Mg Mg Mg Mg Mg Mg Mg Mg Mg Mg Mg Mg Mg Mg Mg Mg Mg Mg Mg Mg Mg Mg Mg Mg Mg Mg Mg Mg Mg Mg Mg Mg Mg Mg Mg Mg Mg Mg Mg Mg Mg Mg Mg Mg Mg Mg Mg Mg Mg Mg Mg Mg Mg Mg Mg Mg Mg Mg Mg Mg Mg Mg Mg Mg Mg Mg Mg Mg Mg Mg Mg Mg Mg Mg Mg Mg Mg Mg", "substrate_atoms": 72, "positions_from_the_learned_potential_A": [[-0.05, 8.39, 7.2], [-7.23, 4.24, 7.2], [3.61, 6.35, 7.22], [1.21, 10.51, 8.01], [4.82, 8.44, 8.1], [1.2, 6.34, 8.1], [-6.15, 6.28, 10.66], [-2.38, 8.46, 10.66], [1.15, 10.6, 10.75], [2.43, 8.38, 11.49], [-1.25, 6.38, 11.58], [-4.91, 4.27, 11.58], [-1.31, 10.46, 14.12], [-8.43, 6.35, 14.12], [2.38, 8.45, 14.18], [-0.0, 12.56, 14.91], [-7.3, 4.25, 14.97], [-0.04, 8.44, 14.97], [-0.13, 8.4, 17.55], [-7.22, 4.28, 17.54], [10.86, 6.33, 17.66], [1.23, 10.45, 18.63], [-2.54, 8.5, 18.54], [-6.09, 6.4, 18.56], [3.59, 2.08, 7.2], [7.31, 4.24, 7.2], [-3.66, 6.35, 7.22], [4.85, 4.21, 8.01], [-2.45, 8.44, 8.1], [-6.07, 6.34, 8.1], [8.4, 6.28, 10.66], [1.27, 2.16, 10.66], [4.79, 4.3, 10.75], [-4.84, 8.38, 11.49], [-8.52, 6.38, 11.58], [-1.28, 10.57, 11.58], [2.41, 4.27, 14.13], [5.99, 6.35, 14.13], [-4.93, 8.53, 14.19], [3.61, 6.32, 15.35], [7.22, 4.31, 14.98], [3.55, 2.18, 14.98], [3.51, 2.1, 17.55], [7.28, 4.31, 17.56], [3.47, 6.5, 18.78], [4.92, 4.01, 18.75], [1.16, 2.04, 18.73], [8.51, 6.32, 18.75], [7.22, 8.39, 7.2], [0.04, 4.24, 7.2], [-0.02, 0.05, 7.22], [-2.42, 4.21, 8.01], [1.19, 2.14, 8.1], [8.48, 6.34, 8.1], [1.12, 6.28, 10.66], [4.89, 8.46, 10.66], [-2.48, 4.3, 10.75], [-1.2, 2.08, 11.49], [6.02, 6.38, 11.58], [2.36, 4.27, 11.58], [-4.91, 4.12, 14.12], [-1.13, 6.31, 14.12], [-1.27, 2.2, 14.2], [-3.63, 6.27, 14.82], [0.04, 4.23, 15.01], [7.21, 8.38, 15.01], [7.25, 8.32, 17.6], [0.05, 4.14, 17.6], [-3.71, 6.43, 17.51], [-2.46, 4.23, 18.53], [5.01, 8.76, 18.77], [0.77, 6.32, 18.74], [-1.07, 11.16, 31.2], [8.93, 6.43, 28.59], [-1.07, 11.16, 26.0], [8.97, 6.44, 23.42], [-1.11, 11.16, 20.72], [-1.06, 1.71, 31.2], [-1.97, 3.28, 28.59], [-1.06, 1.71, 26.0], [-1.96, 3.26, 23.3], [-1.02, 1.66, 20.57], [-1.07, 4.86, 31.2], [-1.97, 6.43, 28.59], [-1.07, 4.86, 26.0], [-2.0, 6.44, 23.32], [-0.99, 4.9, 20.78], [-1.07, 8.01, 31.2], [-1.98, 9.58, 28.59], [-1.07, 8.01, 26.0], [-1.96, 9.58, 23.32], [-0.98, 7.95, 20.61], [-9.25, 6.43, 31.2], [0.76, 1.71, 28.59], [-9.25, 6.43, 26.0], [0.73, 1.68, 23.42], [-9.22, 6.46, 20.71], [1.66, 3.28, 31.2], [0.75, 4.86, 28.59], [1.66, 3.28, 26.0], [0.73, 4.82, 23.47], [1.64, 3.31, 20.92], [1.66, 6.43, 31.2], [0.75, 8.01, 28.59], [1.66, 6.43, 26.0], [0.71, 8.02, 23.49], [1.68, 6.45, 21.14], [1.66, 9.59, 31.2], [0.75, 11.16, 28.59], [1.66, 9.58, 26.0], [0.72, 11.22, 23.44], [1.65, 9.6, 21.13], [-6.52, 8.01, 31.2], [3.48, 3.28, 28.59], [-6.52, 8.01, 26.0], [3.46, 3.22, 23.45], [-6.56, 8.03, 20.64], [4.39, 4.86, 31.2], [3.48, 6.43, 28.59], [4.39, 4.86, 26.0], [3.48, 6.44, 23.59], [4.38, 4.88, 21.19], [4.38, 8.01, 31.2], [3.48, 9.58, 28.59], [4.38, 8.01, 26.0], [3.49, 9.63, 23.49], [4.37, 8.01, 21.14], [-6.52, 4.86, 31.2], [-7.43, 6.43, 28.59], [-6.52, 4.86, 26.0], [-7.43, 6.42, 23.31], [-6.49, 4.76, 20.6], [-3.8, 9.59, 31.2], [6.21, 4.86, 28.59], [-3.8, 9.58, 26.0], [6.28, 4.85, 23.45], [-3.79, 9.62, 20.66], [7.11, 6.43, 31.2], [6.2, 8.01, 28.59], [7.11, 6.43, 26.0], [6.25, 8.01, 23.48], [7.11, 6.47, 20.92], [-3.79, 3.28, 31.2], [-4.7, 4.86, 28.59], [-3.79, 3.28, 26.0], [-4.68, 4.88, 23.31], [-3.85, 3.24, 20.73], [-3.79, 6.43, 31.2], [-4.7, 8.01, 28.59], [-3.79, 6.43, 26.0], [-4.71, 8.02, 23.32], [-3.84, 6.52, 20.59]], "relaxed_positions_A": [[-0.05, 8.39, 7.2], [-7.23, 4.24, 7.2], [3.61, 6.35, 7.22], [1.21, 10.51, 8.01], [4.82, 8.44, 8.1], [1.2, 6.34, 8.1], [-6.15, 6.28, 10.66], [-2.38, 8.46, 10.66], [1.15, 10.6, 10.75], [2.43, 8.38, 11.49], [-1.25, 6.38, 11.58], [-4.91, 4.27, 11.58], [-1.31, 10.46, 14.1], [-8.42, 6.36, 14.1], [2.38, 8.44, 14.17], [0.01, 12.55, 14.93], [-7.31, 4.24, 14.92], [-0.05, 8.44, 14.95], [-0.15, 8.39, 17.52], [-7.2, 4.29, 17.49], [10.88, 6.31, 17.72], [1.28, 10.39, 18.62], [-2.56, 8.49, 18.57], [-6.06, 6.4, 18.55], [3.59, 2.08, 7.2], [7.31, 4.24, 7.2], [-3.66, 6.35, 7.22], [4.85, 4.21, 8.01], [-2.45, 8.44, 8.1], [-6.07, 6.34, 8.1], [8.4, 6.28, 10.66], [1.27, 2.16, 10.66], [4.79, 4.3, 10.75], [-4.84, 8.38, 11.49], [-8.52, 6.38, 11.58], [-1.28, 10.57, 11.58], [2.4, 4.26, 14.12], [5.99, 6.36, 14.12], [-4.94, 8.52, 14.19], [3.61, 6.31, 15.34], [7.23, 4.31, 14.96], [3.54, 2.18, 14.98], [3.53, 2.1, 17.55], [7.29, 4.3, 17.52], [3.46, 6.51, 18.82], [4.95, 4.02, 18.74], [1.18, 2.05, 18.74], [8.5, 6.3, 18.73], [7.22, 8.39, 7.2], [0.04, 4.24, 7.2], [-0.02, 0.05, 7.22], [-2.42, 4.21, 8.01], [1.19, 2.14, 8.1], [8.48, 6.34, 8.1], [1.12, 6.28, 10.66], [4.89, 8.46, 10.66], [-2.48, 4.3, 10.75], [-1.2, 2.08, 11.49], [6.02, 6.38, 11.58], [2.36, 4.27, 11.58], [-4.92, 4.11, 14.1], [-1.11, 6.31, 14.11], [-1.27, 2.18, 14.21], [-3.63, 6.27, 14.79], [0.03, 4.22, 15.0], [7.21, 8.38, 15.01], [7.24, 8.32, 17.59], [0.07, 4.15, 17.57], [-3.69, 6.41, 17.5], [-2.43, 4.2, 18.51], [5.06, 8.87, 18.82], [0.66, 6.32, 18.79], [-1.08, 11.18, 31.29], [8.92, 6.45, 28.68], [-1.08, 11.18, 26.08], [8.96, 6.46, 23.48], [-1.13, 11.18, 20.73], [-1.07, 1.73, 31.29], [-1.98, 3.3, 28.68], [-1.07, 1.73, 26.08], [-1.95, 3.28, 23.34], [-1.03, 1.68, 20.54], [-1.07, 4.88, 31.29], [-1.98, 6.45, 28.68], [-1.07, 4.88, 26.08], [-2.0, 6.46, 23.37], [-1.0, 4.93, 20.79], [-1.08, 8.03, 31.29], [-1.99, 9.6, 28.68], [-1.08, 8.03, 26.08], [-1.96, 9.6, 23.38], [-0.98, 7.98, 20.62], [-9.26, 6.46, 31.29], [0.75, 1.73, 28.68], [-9.26, 6.46, 26.08], [0.74, 1.71, 23.49], [-9.25, 6.49, 20.75], [1.65, 3.31, 31.29], [0.75, 4.88, 28.68], [1.65, 3.31, 26.08], [0.73, 4.84, 23.54], [1.62, 3.32, 20.96], [1.65, 6.46, 31.29], [0.74, 8.03, 28.68], [1.65, 6.46, 26.08], [0.7, 8.02, 23.55], [1.66, 6.46, 21.15], [1.65, 9.61, 31.29], [0.74, 11.18, 28.68], [1.65, 9.61, 26.08], [0.72, 11.24, 23.5], [1.63, 9.62, 21.16], [-6.53, 8.03, 31.29], [3.47, 3.3, 28.68], [-6.53, 8.03, 26.08], [3.46, 3.23, 23.49], [-6.57, 8.02, 20.66], [4.38, 4.88, 31.29], [3.47, 6.45, 28.68], [4.38, 4.88, 26.08], [3.47, 6.47, 23.62], [4.39, 4.89, 21.18], [4.38, 8.03, 31.29], [3.47, 9.6, 28.68], [4.38, 8.03, 26.08], [3.5, 9.65, 23.55], [4.39, 8.04, 21.15], [-6.53, 4.88, 31.29], [-7.44, 6.45, 28.68], [-6.53, 4.88, 26.08], [-7.43, 6.43, 23.37], [-6.51, 4.78, 20.6], [-3.81, 9.61, 31.29], [6.2, 4.88, 28.68], [-3.81, 9.61, 26.08], [6.29, 4.87, 23.49], [-3.79, 9.63, 20.7], [7.1, 6.46, 31.29], [6.2, 8.03, 28.68], [7.1, 6.46, 26.08], [6.25, 8.03, 23.53], [7.13, 6.49, 20.94], [-3.8, 3.31, 31.29], [-4.71, 4.88, 28.68], [-3.8, 3.31, 26.08], [-4.69, 4.9, 23.38], [-3.86, 3.27, 20.78], [-3.8, 6.46, 31.29], [-4.71, 8.03, 28.68], [-3.8, 6.46, 26.08], [-4.71, 8.04, 23.38], [-3.85, 6.55, 20.6]], "largest_force_eV_per_A": 0.026}, "notes_on_the_results": {"warnings": ["The interface has rearranged, moving an atom of Te in Cu₂GeTe₃ by 1.2 Å. The work includes that, and another search could end elsewhere."]}, "run_times": ["structure search with the learned potential PET-MAD and D3 (152 atoms): 207 s on 16 vCPUs (AMD EPYC).", "r²SCAN+rVV10 relaxation of a slab in our DFT code, 3 runs (72 to 152 atoms): 47 to 363 s each on 16 vCPUs (AMD EPYC, Intel Xeon).", "r²SCAN+rVV10 single point of a slab in our DFT code, 3 runs (72 to 152 atoms): 73 to 514 s each on 16 vCPUs (AMD EPYC, Intel Xeon)."]}